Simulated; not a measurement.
{"formula": "Cu3TaSe3S", "space_group": "R3m", "property": "lattice thermal conductivity", "of": {"temperature_K": 300}, "method": {"name": "the phonons' Boltzmann equation with three-phonon, four-phonon and isotope scattering, and wave-like tunnelling between branches, on forces from r²SCAN", "program": "The DFT code, phono3py 4.13 and FourPhonon 1.3, with our own scripts for the force constants", "known_error": "In our test of r²SCAN near 300 K on 44 crystals that are bonded in three dimensions, it lay typically 13% above single crystals' measured values and 50% above polycrystals', and one in ten was off by a factor of 2."}, "notes": ["Se and S are ordered here on sites with like surroundings, over which a real sample may mix them at random. The conductivity is the ordered model's. Scattering by disorder is left out, so the disordered alloy's may be several times lower, above all where it mixes unlike masses.", "The conductivity is a mean over directions, for the perfect lattice as it is at 0 K, whether or not that survives to this temperature.", "The force constants were fitted to the forces in 170 randomly displaced supercells, with Born charges found by perturbation theory with r²SCAN.", "The strongest bonds set the cubic forces' share, which says little of a loosely held atom.", "The carriers' medians are weighted by the heat that each mode carries, and that of the free path needn't be the product of the other two. These medians follow whichever modes still carry the heat, so more scattering can raise them.", "Branches are counted from the lowest at each wavevector.", "The phonons' mesh has 1,701 wavevectors, and a listed mode's share of the heat is that of all its equivalent wavevectors together. The modes nearest Γ also stand for the longer waves that the mesh misses, so their shares, and those of the lowest frequencies, depend on the mesh.", "Tunnelling between branches is in the conductivity, and is left out of the shares of the heat and of the medians.", "The grains' walls are taken to scatter every phonon.", "Wavevectors q are in the reciprocal axes of the conventional cell.", "The values leave out spin–orbit coupling.", "The remaining notes are on the crystal's structure and ground state.", "r²SCAN puts Cu's and Ag's filled d levels too high, so such a compound's gap is typically 0.6 to 1.1 eV too narrow, and can close."], "structure": {"cell": {"a": 7.89, "c": 9.894}, "sites": [["Cu", "9b", 0.1637, 0.8363, 0], ["Ta", "3a", 0, 0, 0.1703], ["Se", "9b", 0.1689, 0.8311, 0.25], ["S", "3a", 0, 0, 0.9368]], "relaxed_in": "r²SCAN", "starting_structure": "a calculated one from the Materials Project"}, "values": {"conductivity_W_per_m_K": 5.1, "conductivity_by_axis_W_per_m_K": {"a": 5.2, "b": 5.2, "c": 4.9}, "isotopically_pure_conductivity_W_per_m_K": 5.2, "conductivity_in_100_nm_grains_W_per_m_K": 2.6, "frequency_below_which_heat_is_carried_in_100_nm_grains_cm-1": {"50%": 45, "90%": 73}, "percent_of_heat_by_the_lowest_three_branches_in_100_nm_grains": 83, "lattice_thermal_diffusivity_mm2_per_s": 2.9, "isochoric_heat_capacity_MJ_per_m3_K": 1.75, "heat_carriers": {"median_free_path_nm": 100, "median_speed_km_per_s": 1.8, "median_lifetime_ps": 50, "percent_of_heat_capacity_that_carries_half_the_heat": 0.78}, "frequency_below_which_heat_is_carried_cm-1": {"50%": 32, "90%": 67}, "percent_of_heat_by_frequency_cm-1": {"0 to 20": 22, "20 to 30": 23, "30 to 40": 20, "40 to 50": 11, "50 to 60": 8, "60 to 70": 9, "70 to 80": 5, "over 80": 3}, "percent_of_heat_by_branch": {"1": 29, "2": 28, "3": 33, "4": 6, "5": 2, "6": 1, "7 to 24": 2}, "modes_that_carry_the_most_heat": [{"branch": 3, "at": "q = (1/9, 0, 0)", "equivalent_wavevectors": 6, "frequency_cm-1": 19, "speed_km_per_s": 3.5, "lifetime_ps": 180, "percent_of_heat": 6.5}, {"branch": 2, "at": "q = (1/9, 0, 0)", "equivalent_wavevectors": 6, "frequency_cm-1": 12, "speed_km_per_s": 2.2, "lifetime_ps": 200, "percent_of_heat": 3.0}, {"branch": 3, "at": "q = (0, 1/9, 1/7)", "equivalent_wavevectors": 6, "frequency_cm-1": 24, "speed_km_per_s": 3.2, "lifetime_ps": 110, "percent_of_heat": 2.8}, {"branch": 2, "at": "q = (1/9, 1/9, 1/7)", "equivalent_wavevectors": 12, "frequency_cm-1": 22, "speed_km_per_s": 2.2, "lifetime_ps": 100, "percent_of_heat": 2.0}, {"branch": 1, "at": "q = (1/9, 1/9, 1/7)", "equivalent_wavevectors": 12, "frequency_cm-1": 20, "speed_km_per_s": 1.9, "lifetime_ps": 140, "percent_of_heat": 2.0}, {"branch": 1, "at": "q = (0, 1/9, 1/7)", "equivalent_wavevectors": 6, "frequency_cm-1": 14, "speed_km_per_s": 2.0, "lifetime_ps": 180, "percent_of_heat": 1.8}, {"branch": 1, "at": "q = (1/9, 0, 0)", "equivalent_wavevectors": 6, "frequency_cm-1": 11, "speed_km_per_s": 2.1, "lifetime_ps": 130, "percent_of_heat": 1.7}, {"branch": 3, "at": "q = (1/9, 0, 1/7)", "equivalent_wavevectors": 6, "frequency_cm-1": 27, "speed_km_per_s": 3.5, "lifetime_ps": 53, "percent_of_heat": 1.7}], "heat_capacity_weighted_anharmonic_linewidth_percent_of_frequency": 1.9, "cubic_forces_at_classical_thermal_displacements_percent_of_harmonic": 18, "four_phonon_percent_of_heat_carrying_phonons_scattering": 10, "tunnelling_percent_of_conductivity": 1}, "ground_state": {"method": "r²SCAN", "program": "dft", "energy_above_hull_meV_per_atom": 0, "magnetic_order": "none"}, "notes_on_the_results": {"notes": ["The conductivity would be 13% higher without four-phonon scattering, and 1% lower in the relaxation-time approximation.", "Our own correction for the longest sound waves, which phono3py's mesh samples poorly, gives 11% of the conductivity.", "By the fitted force constants, the lowest optical mode at Γ is 76 cm⁻¹, moving the atoms mostly perpendicular to c, with 61% of its kinetic energy on Cu and 39% on Se; and the lowest mode of the waves that double the cell, at q = (1/2, 0, 1/2), is 38 cm⁻¹, with 37% of its kinetic energy on Se, 31% on Cu and 29% on Ta. Under 40 cm⁻¹ the fit can be off by tens of cm⁻¹, and can hide a weak instability. A mode can be low because its atoms are heavy, so these shares needn't show which atom is held most loosely.", "A separate calculation of its harmonic spectrum, by frozen waves, found no imaginary mode at its own wavevectors."]}, "run_times": {"this_property": ["Drawing of randomly displaced supercells: 2 s on 4 vCPUs (AMD EPYC).", "r²SCAN single point, 42 runs: from 10 s (40 atoms, 2×2×2 k-mesh) to 23 s (40 atoms, 12 k-points) on 16 vCPUs, summing to 9.4 min.", "r²SCAN single point, 132 runs: from 12 s (24 atoms, 2×2×2 k-mesh) to 43 s (32 atoms, 12 k-points) on 4 vCPUs (AMD EPYC), summing to 55 min.", "r²SCAN DFPT permittivity and Born charges with their ground state (8 atoms, 108 k-points, further k-points of its own for the field's response): 22 s on 16 vCPUs (AMD EPYC).", "phono3py and FourPhonon, phonon Boltzmann transport with three-phonon scattering and randomly sampled four-phonon processes, after a fit of force constants to given forces (8 atoms, 1,701 three-phonon q-points): 2.8 min on 16 vCPUs (AMD EPYC).", "Together these used 7.0 vCPU-hours."]}}